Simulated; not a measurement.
{"formula": "Mn", "space_group": "P4_132", "property": "surface energy and work function", "of": {"face": "(1 1 1)", "terminations": ["Mn, with 3 Mn at 0.20 Å beneath it as cut", "3 Mn, with 3 Mn at 0.65 Å and 3 Mn at 1.20 Å beneath it as cut"]}, "method": {"name": "r²SCAN on a slab", "program": "dft", "known_error": "In our r²SCAN tests on four faces of Fe and Ni, work functions were 0.25 to 1.0 eV too low, and Fe's mean surface energy matched measurement; other magnets' are untested."}, "notes": ["The slab was started in the crystal's magnetic order, and no other was tried at the face.", "The surface stress is rough: in our test on one face of a metal, it went from 0.8 to 1.9 N/m with the mesh and the thickness.", "The moments are sizes, for each element's outermost atoms, however deep those lie. Each is within a sphere whose radius is about 0.4 of its atom's shortest bond, so a change in that bond at the face changes the value by that alone.", "The cut breaks 55.9 Mn–Mn (2.46 to 2.88 Å) bonds per nm², for the two new faces together.", "The slab's two sides differ, so its energy and stress are their means, and any pair of numbers is in the order of the terminations.", "The slab is bare and stoichiometric. A learned potential (PET-OMat) chose its cut and starting positions, from which r²SCAN relaxed it, with its middle held. A reconstruction may have been missed, and no other thickness was tried.", "The remaining notes are on the crystal's structure and ground state.", "A real form can lie above another if it is made at high pressure or temperature. DFT can also misrank two forms, as r²SCAN puts rutile above anatase, and hcp Co above bcc.", "r²SCAN can give a metal moments that are too large, or that the real one lacks, and can choose the wrong order.", "r²SCAN's large moments on Mn made several metals' volumes over 5% too large in our tests."], "caution": "The crystal's structure or ground state is in some doubt; see the notes after the results.", "structure": {"cell": {"a": 6.586}, "sites": [["Mn", "8c", 0.0594, 0.0594, 0.0594], ["Mn", "12d", 0.125, 0.1975, 0.4475]], "relaxed_in": "r²SCAN", "starting_structure": "a measured one from the Crystallography Open Database", "slab": {"atoms": 60, "thickness_A": 11.4, "surface_cell": {"a": 9.27, "b": 9.34, "gamma": 119.8}}}, "values": {"mean_surface_energy_J_per_m2": 1.9, "work_function_eV": [4.02, 3.7], "mean_tensile_surface_stress_averaged_over_directions_N_per_m": 0.9, "outer_atoms_move_out_from_slab_middle_A": [{"Mn": -0.14}, {"Mn": 0.07}], "moment_within_spheres_of_topmost_atoms_μB": [{"Mn": 3.99}, {"Mn": 4.15}], "their_moment_within_spheres_in_the_crystal_μB": [{"Mn": 3.15}, {"Mn": 3.15}]}, "measured": ["Measured on Mn (I-43m): work function 4 eV (approximate value).", "Measured on Mn (I-43m): work function 4.1 eV (photoelectric).", "Measured on Mn (I-43m): work function 3.95 eV.", "Measured on Mn (bcc): work function 4.1 eV."], "ground_state": {"method": "r²SCAN", "program": "dft", "energy_above_hull_meV_per_atom": 21, "magnetic_order": "antiferromagnetic"}, "notes_on_the_results": {"notes": ["Another cut of this face gives 1.87 J/m², as the mean of its two sides.", "The remaining notes are on the crystal's structure and ground state.", "Its volume ends 13% larger than in the measured structure from which it began, which is beyond the usual error.", "The crystal lies 21 meV per atom above another structure of this formula, in space group Im-3m.", "A non-collinear magnetic order, of which none was calculated, is likely to be lower.", "In its magnetic order, a distortion strains the crystal by up to 0.9% and shifts atoms by up to 0.04 Å, which is averaged out in the structure that is given."]}, "run_times": {"this_property": ["The learned potential PET-OMat, first guess at the structure, which DFT may not use (20 atoms): 10 s on 4 vCPUs (AMD EPYC).", "The learned potential PET-OMat, screening and relaxations of candidate slabs, 3 runs (at most 96 atoms): from 77 s to 3.4 min (both of those: 1 face) on 16 vCPUs, summing to 7.2 min.", "r²SCAN relaxation in a fixed cell, 6 runs (spin-polarised, cell with vacuum): from 4.4 min (40 atoms, 36 k-points, 7 steps) to 9.5 min (60 atoms, 16 k-points, 7 steps) on 16 vCPUs (AMD EPYC), summing to 36 min.", "r²SCAN single point, 9 runs (spin-polarised): from 2.4 min (20 atoms, 648 k-points) to 13 min (60 atoms, 36 k-points, cell with vacuum) on 16 vCPUs, summing to 51 min.", "Together these used 25 vCPU-hours.", "These runs were for 6 cuts of its faces together."]}}